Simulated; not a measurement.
{"formula": "EuGe2VO7", "space_group": "C2", "property": "Mössbauer parameters", "of": {"nucleus": "151Eu"}, "method": {"name": "r²SCAN", "program": "dft", "known_error": "In our tests its isomer shifts missed 26 measured ones by 1.3 mm/s on average, of a range of 14."}, "notes": ["The parameters are for atoms at rest. Velocities are for the γ ray of 21.54 keV. They are calculated without the U, on the structure and in the magnetic order that r²SCAN+U gave. The coupling is eQVzz, for the ground level's tabulated quadrupole moment Q of +903 mb (Stone, IAEA, INDC(NDS)-0833, 2021).", "The isomer shift is against EuF₃, from the density at the nucleus by a straight line that is fitted to the measured shifts of 26 sites. It spreads the shifts of Eu(II) about half as widely again as they are measured. For Eu(III) it has held only in oxides and a fluoride. Beside Cl and Br, r²SCAN left that ion partly divalent, and its shift 4 mm/s too low. We haven't compared this nucleus's calculated couplings with measured ones.", "Spin–orbit coupling is left out, which can move the gradients at and beside Eu. In our tests it moved some heavy elements' by next to nothing, and Bi's in Bi₂Se₃ by over half.", "The gradients are those of the magnetic state, whose order, uneven filling of the orbitals or slight distortion can give a site a gradient or an asymmetry that the structure's symmetry forbids.", "In a metal, Eu that is really trivalent or of intermediate valence can come out too nearly divalent, with a shift that is several mm/s too low.", "The remaining notes are on the crystal's structure and ground state.", "r²SCAN can make the volume of a compound of divalent Eu 5% too small. It also binds trivalent Eu too weakly, by about 0.6 eV for each Eu atom beyond its usual error, in our test against measurement.", "r²SCAN+U can choose the wrong magnetic order, or give one to a crystal that really has none."], "caution": "The crystal's structure or ground state is in some doubt; see the notes after the results.", "values": {"sites": {"Eu": {"isomer_shift_mm_per_s": -4.0, "quadrupole_coupling_mm_per_s": null}}}, "structure": {"cell": {"a": 6.864, "b": 8.564, "c": 4.79, "beta": 99.1}, "sites": [["Eu", "2a", 0, 0, 0], ["Ge", "4c", 0.2254, 0.2732, 0.4265], ["V", "2a", 0, 0.5965, 0], ["O", "2b", 0, 0.1883, 0.5], ["O", "4c", 0.1135, 0.7811, 0.257], ["O", "4c", 0.1898, 0.4441, 0.2295], ["O", "4c", 0.2129, 0.6205, 0.7893]], "relaxed_in": "r²SCAN+U (U = 1 eV on V)", "starting_structure": "a calculated one from the Alexandria database"}, "ground_state": {"method": "r²SCAN+U", "program": "dft", "energy_above_hull_meV_per_atom": 64, "magnetic_order": "ferromagnetic", "kind_of_order_is_decided_in_this_method": false}, "notes_on_the_results": {"notes": ["At Eu the calculation gives a quadrupole coupling eQVzz of −28.64 mm/s, from Vzz = −22.8 at 27° to its shortest bond (to O) and η = 0.68, with Vzz in 10²¹ V/m².", "No quadrupole coupling is given as a value, since the f shell isn't half full, and this calculation can't be relied on for which of its orbitals are filled.", "No hyperfine field is given, since in our tests at Eu and Gd its contact part was 3 to 8 times the whole measured field.", "The remaining notes are on the crystal's structure and ground state.", "Its Eu has a moment of about 6 μB, which marks it as trivalent, or nearly so. The real trivalent ion has no moment in its ground state, since its orbital moment, which is left out here, cancels its spin. r²SCAN+U also puts its one empty majority-spin 4f level at or just above the Fermi level, which closes any real gap or makes it far too narrow.", "The magnetic order is undecided, since the lowest states are too close to rank with confidence.", "The electrons with a U may settle in several states, and this is the lowest that a search found in this cell.", "r²SCAN puts europium's filled 4f states too high, which often closes a gap, and then makes its magnetic order unreliable. In that functional the crystal's electrons nearly fill whole bands, so the real one may well be a semiconductor."]}, "run_times": {"this_property": ["r²SCAN single point (11 atoms, 75 k-points, spin-polarised): 42 s on 4 vCPUs (AMD EPYC).", "r²SCAN single point (11 atoms, 648 k-points, spin-polarised): 2.2 min on 16 vCPUs (Intel Xeon).", "r²SCAN single point with electric field gradients, 2 runs (11 atoms, spin-polarised): 2.2 min (648 k-points) and 3.8 min (1,408 k-points) on 16 vCPUs (Intel Xeon).", "Together these used 2.2 vCPU-hours."]}}